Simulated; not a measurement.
{"formula": "Y2Si4CN6", "space_group": "P2_1/c", "property": "orbital make-up of the electronic states", "method": {"name": "r²SCAN, with Löwdin's projections of the states", "program": "our DFT code", "known_error": "In our tests on 61 crystals, our DFT code and VASP agreed within 0.05 eV on a centre and 1 point on a share nine times in ten, but another choice of orbitals often changes a share by 10 to 60% of itself, and typically moves a centre by 0.1 eV, or by 0.3 for an early metal's d and 0.7 for a metal's p."}, "notes": ["Our DFT code projects the states on free atoms' orbitals, made orthogonal by Löwdin's method, and our own script averages over energy, so counts and shares are approximate.", "A shell's centre is the mean energy of the middle 80% of its filled states, over all its element's atoms, and its marks are the means around their 10% and 90% points. Its count includes its share of the bonds, so a formally empty shell has one too.", "What a shell has below the lowest energy that is counted, as in the 2s bands of N, O and F, is left out, so its count can be short.", "Energies are from the valence-band top, and states are counted down to −12 eV. A shell may have gaps between its marks, so its centre is a mean and needn't be a level. Weight in a distant band can pull a mark far out, and the centre too.", "The shares of the highest filled and the lowest empty state are means over any states that are degenerate with them. Those within 0.3 eV can differ, since a flatter band nearby can outweigh that state.", "The rest of the states lies in shells that aren't named, such as most elements' outer s, or in no orbital, as between the atoms. Most metals' empty p shells aren't projected on, so their neighbours' counts and shares take in part of that weight.", "The d shell of Y is wide enough to take in part of the neighbours' states, so its weight in the filled states can be too high.", "The remaining notes are on the crystal's structure and ground state.", "The gap in r²SCAN is typically 20 to 30% too narrow, by our tests."], "values": {"filled_shells": {"Y 4d": {"electrons_per_atom": 1.3, "centre_eV": -2.57, "lower_mark_eV": -5.6, "upper_mark_eV": -0.7}, "Si 3p": {"electrons_per_atom": 1.3, "centre_eV": -4.45, "lower_mark_eV": -9.0, "upper_mark_eV": -1.9}, "C 2p": {"electrons_per_atom": 3.9, "centre_eV": -2.93, "lower_mark_eV": -6.8, "upper_mark_eV": -0.7}, "N 2p": {"electrons_per_atom": 4.4, "centre_eV": -2.69, "lower_mark_eV": -6.0, "upper_mark_eV": -0.6}}, "shares_within_0.3_eV_of_the_valence_band_top_percent": {"N 2p": 82, "C 2p": 7, "Y 4d": 6, "Si 3p": 1, "the rest": 4}, "shares_within_0.3_eV_of_the_conduction_band_bottom_percent": {"Y 4d": 70, "Si 3p": 10, "N 2p": 8, "the rest": 11}, "shares_of_the_highest_filled_state_percent": {"N 2p": 85, "C 2p": 5, "Y 4d": 5, "Si 3p": 1, "the rest": 4}, "shares_of_the_lowest_empty_state_percent": {"Y 4d": 67, "Si 3p": 14, "N 2p": 9, "the rest": 10}}, "structure": {"cell": {"a": 5.921, "b": 9.922, "c": 11.882, "beta": 119.63}, "sites": [["Y", "4e", 0.1562, 0.0875, 0.4185], ["Y", "4e", 0.1703, 0.066, 0.9053], ["Si", "4e", 0.1772, 0.2276, 0.659], ["Si", "4e", 0.2993, 0.706, 0.8238], ["Si", "4e", 0.3362, 0.7119, 0.5792], ["Si", "4e", 0.495, 0.5205, 0.2496], ["C", "4e", 0.4762, 0.7085, 0.2466], ["N", "4e", 0.0037, 0.2097, 0.0018], ["N", "4e", 0.0184, 0.2378, 0.2455], ["N", "4e", 0.2015, 0.054, 0.6371], ["N", "4e", 0.2603, 0.5361, 0.7788], ["N", "4e", 0.4405, 0.5441, 0.6016], ["N", "4e", 0.4614, 0.7155, 0.9901]], "relaxed_in": "r²SCAN", "starting_structure": "a calculated one from the Materials Project"}, "ground_state": {"method": "r²SCAN", "program": "our DFT code", "energy_above_hull_meV_per_atom": 0, "magnetic_order": "none"}, "run_times": {"this_property": ["Our DFT code, r²SCAN single point with density of states (52 atoms, 45 k-points, 360-point k-mesh for the density of states): 2.6 min on 16 vCPUs (AMD EPYC)."]}}